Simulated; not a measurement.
{"formula": "MgRhTeO6", "space_group": "P-31c", "property": "magnetic ordering temperature, exchange couplings and magnons", "method": {"name": "r²SCAN linear response, with a classical Monte Carlo", "program": "The DFT code and UppASD 6.0.2"}, "notes": ["These values belong to the calculated collinear order, which may well not be the real one, and another order would have others.", "The spins are turned slightly, with all the electrons free to relax, and the energy is mapped on E = −Σ J e·e over pairs of unit vectors, so a positive J favours parallel spins.", "The Curie–Weiss temperature is much rougher than an ordering temperature, and can have the wrong sign where couplings compete.", "A coupling's neighbours are the number of such pairs that an atom of its first site has, on average.", "The values leave out spin–orbit coupling.", "The remaining notes are on the crystal's structure and ground state.", "Without a U, r²SCAN can turn an insulating oxide or halide with moments into a metal.", "The magnetic orders were compared without spin–orbit coupling, which is strong on Rh, and can change which is lowest.", "r²SCAN can give a metal moments that are too large, or that the real one lacks, and can choose the wrong order."], "caution": "Some of these results are doubtful; see the notes after them.", "values": {"curie_temperature_K": 150, "mean_field_temperature_K": 214, "curie_weiss_temperature_K": 214, "model_keeps_the_order": true, "magnon_bandwidth_meV": 161, "spin_wave_stiffness_meV_Å2": 333, "exchange_stiffness_pJ_per_m": 1.3, "mean_spins_with_what_they_induce_μB": {"Rh": 1.0}, "chief_couplings": [{"pair": "Rh–Rh", "distance_Å": 5.1, "neighbours": 6, "J_meV": 8.2}, {"pair": "Rh–Rh", "distance_Å": 5.34, "neighbours": 6, "J_meV": 1.8}, {"pair": "Rh–Rh", "distance_Å": 8.97, "neighbours": 6, "J_meV": -0.22}, {"pair": "Rh–Rh", "distance_Å": 8.97, "neighbours": 6, "J_meV": -0.11}]}, "structure": {"cell": {"a": 5.1, "c": 8.914}, "sites": [["Mg", "2b", 0, 0, 0], ["Rh", "2c", "1/3", "2/3", 0.25], ["Te", "2d", "2/3", "1/3", 0.25], ["O", "12i", 0.0068, 0.3519, 0.6329]], "relaxed_in": "r²SCAN", "starting_structure": "a calculated one from the Alexandria database"}, "ground_state": {"method": "r²SCAN", "program": "dft", "energy_above_hull_meV_per_atom": 57, "magnetic_order": "ferromagnetic"}, "notes_on_the_results": {"notes": ["An oxide or a halide without a gap is often a false metal, whose couplings can be far from the real crystal's.", "In this calculation it is a metal.", "All of one atom's couplings add up to: Rh +55.3 meV. The model fades them out between 12 and 24 Å, and each sum is of the faded ones, though the chief couplings are given whole.", "In the model this order is stable against every small turn, so no spiral, canting or other order lies lower.", "Moments this small change their size as they turn, which the model leaves out, so the temperatures may be wrong by a factor of two or more.", "The magnons are from linear spin-wave theory without anisotropy. Their stiffness is the geometric mean of three principal values that run from 140 to 520 meV Å². The higher magnons would be broadened by the electrons' spin flips. The model holds these small moments at a fixed size, so its magnons may be far off.", "The response is on a k-mesh of 500 points, with a smearing of 0.1 eV.", "A metal's distant couplings converge slowly. In our test on 142 metals of up to 16 atoms, by the force theorem, a k-mesh 1.5 times as fine, with the couplings faded out by 36 Å, changed the mean-field temperature by a median 1%. It changed those stiffnesses and magnon speeds that we would give as values by a median 3%, and one in ten by over 14%, and it reversed the order's stability against small turns in 9 of the metals."]}, "run_times": {"this_property": ["r²SCAN single point (18 atoms, 75 k-points, spin-polarised, light settings): 16 s on 4 vCPUs (AMD EPYC).", "r²SCAN single point with exchange couplings (18 atoms, 500 k-points, spin-polarised): 4.0 min on 16 vCPUs (Intel Xeon).", "UppASD, classical Heisenberg Monte Carlo temperature scan with the model's ground state and spin waves (2 spins and 592 couplings per cell, supercells of some thousands of spins): 2.7 min on 2 vCPUs (AMD EPYC).", "Together these used 70 vCPU-minutes."]}}